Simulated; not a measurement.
{"formula": "SrSn6Bi2", "space_group": "C2/m", "property": "relaxed structure and formation energy", "method": {"name": "r²SCAN+rVV10", "program": "dft"}, "notes": ["A learned potential took the relaxation's first steps, and DFT finished it. No distortion of lower symmetry was looked for, except any that an order of spins or orbitals brings, so the crystal may be unstable against one.", "The values with spin–orbit coupling rest on a further run, with no atom moved. All the others leave it out.", "The hull is built from a list of measured and predicted phases of these elements, in the same method. Most of those were relaxed by a learned potential and then loosely by DFT, which in a few left the potential's cell as it was.", "Without spin–orbit coupling, which lowers free atoms of Tl, Pb, Bi and Po, the cohesive energy is too high.", "The states at the Fermi level are averaged over about 0.1 eV.", "A label such as Sn1 counts that element's sites, in the structure's order.", "The formation energy is relative to fcc Sr (ferromagnetic in r²SCAN+rVV10, unlike the real metal; the moments lower that metal by about 8 meV per Sr atom), grey Sn and rhombohedral Bi.", "Our list of phases has no other structure of this formula, so none was compared."], "structure": {"cell": {"a": 8, "b": 10.664, "c": 6.639, "beta": 104.97}, "sites": [["Sr", "2a", 0, 0, 0], ["Sn", "4h", 0, 0.138, 0.5], ["Sn", "8j", 0.1681, 0.281, 0.2059], ["Bi", "4i", 0.447, 0, 0.2646]], "relaxed_in": "r²SCAN+rVV10", "before_relaxation": {"source": "a calculated one from the Alexandria database", "space_group": "C2/m", "cell": {"a": 8.093, "b": 10.857, "c": 6.657, "beta": 104.71}, "sites": [["Sr", "2a", 0, 0, 0], ["Sn", "4h", 0, 0.1376, 0.5], ["Sn", "8j", 0.1681, 0.2815, 0.2036], ["Bi", "4i", 0.4436, 0, 0.2625]]}}, "values": {"formation_energy_eV_per_atom": -0.168, "energy_above_hull_meV_per_atom": 74, "cohesive_energy_eV_per_atom": 3.26, "band_gap_eV": 0.0, "states_at_fermi_level_per_eV_per_atom": 0.33, "unenhanced_sommerfeld_coefficient_mJ_per_K2_per_mol_of_atoms": 0.77, "density_g_per_cm3": 7.39, "volume_Å3_per_atom": 30.4, "magnetic_order": "none", "formation_energy_with_spin_orbit_eV_per_atom": -0.165, "band_gap_with_spin_orbit_eV": 0.0, "states_at_fermi_level_with_spin_orbit_per_eV_per_atom": 0.32, "dimensions_of_bonding": 3, "is_polar": false, "nearest_neighbours_Å": {"Sn–Sn": 2.94, "Sn–Bi": 3.02, "Sr–Sn": 3.42}, "neighbours": {"Sr": "12 Sn (4 at 3.42, 4 at 3.63 and 4 at 4.03 Å) and 2 Bi at 3.55 Å", "Sn1": "5 Sn (1 at 2.94, 2 at 2.99 and 2 at 3.05 Å) and 2 Sr at 3.63 Å", "Sn2": "4 Sn at 2.99 to 3.39 Å, 3 Bi (1 at 3.02, 1 at 3.70 and 1 at 3.82 Å) and 2 Sr at 3.42 and 4.03 Å [1 more Sn at 3.84 Å]", "Bi": "4 Sn (2 at 3.02 and 2 at 3.70 Å), 1 Bi at 3.02 Å and 1 Sr at 3.55 Å"}, "lowest_mixture_of_other_formulas": [{"formula": "Sn", "share_of_atoms": 0.667}, {"formula": "SrBi2", "space_group": "P2_1/m", "share_of_atoms": 0.333, "formation_energy_eV_per_atom": -0.726, "structure_is_by_analogy": true}], "energy_above_that_mixture_meV_per_atom": 74}, "notes_on_the_results": {"notes": ["No moments survive from a start with parallel spins."], "on_the_method": {"known_error": "On compounds with a large volume per atom in our tests, it missed measured formation enthalpies by 0.06 eV per atom and volumes by 1.7% on average. Its competing phases and elements may have used any of our builds. Put on one zero, their energies agreed within 0.13 meV per atom in nine of ten, but about one magnetic run in fifty ended in another state."}}, "run_times": {"relaxation_and_ground_state": ["The learned potential PET-MAD, first guess at the structure, which DFT may not use (9 atoms): 9 s on 4 vCPUs (AMD EPYC).", "r²SCAN+rVV10 single point, 2 runs (9 atoms): 18 s (36 k-points, spin-polarised) and 19 s (128 k-points, light settings) on 4 vCPUs (AMD EPYC).", "r²SCAN+rVV10 single point, 2 runs (9 atoms): 10 s (128 k-points, spin-polarised, light settings) and 12 s (360 k-points) on 16 vCPUs (AMD EPYC).", "r²SCAN+rVV10 relaxation (9 atoms, 144 k-points, 8 steps): 18 s on 16 vCPUs (AMD EPYC).", "r²SCAN+rVV10 single point with band energies (9 atoms, 160 k-points, bands at 222 k-points): 14 s on 16 vCPUs (AMD EPYC).", "r²SCAN+rVV10 single point with density of states (9 atoms, 80 k-points, 640-point k-mesh for the density of states): 13 s on 16 vCPUs (AMD EPYC).", "r²SCAN+rVV10+SOC single point with density of states (9 atoms, 80 k-points, 640-point k-mesh for the density of states): 38 s on 16 vCPUs (AMD EPYC).", "Together these used 31 vCPU-minutes."]}}